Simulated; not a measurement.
{"formula": "Sr2RuGa", "space_group": "R3m", "property": "magnetic moments under pressure", "method": {"name": "r²SCAN+rVV10, from cells of slightly less and more volume with the shape and atoms relaxed, at 0 K", "program": "dft", "known_error": "In our tests of r²SCAN on three strongly magnetic metals, the net moment's fall with pressure was within 12% of the measured one in two of them, but three times too small in YFe₂, and in 29 crystals whose d ln m/d ln V was 1 or more, another meta-GGA found no magnetic order in half, and typically differed by a factor of two in the rest."}, "notes": ["Its molecules, chains or layers are only weakly bound to one another, so the modulus, and any slope per GPa, is rough."], "caution": "The crystal's structure or ground state is in some doubt; see the notes after the results.", "structure": {"cell": {"a": 4.265, "c": 24.538}, "sites": [["Sr", "3a", 0, 0, 0], ["Sr", "3a", 0, 0, 0.1712], ["Ru", "3a", 0, 0, 0.4187], ["Ga", "3a", 0, 0, 0.7523]], "relaxed_in": "r²SCAN+rVV10", "starting_structure": "a calculated one from the Alexandria database"}, "values": {"log_moment_slope_with_log_volume": -0.79, "hydrostatic_bulk_modulus_GPa": 25.0}, "ground_state": {"method": "r²SCAN+rVV10", "program": "dft", "energy_above_hull_meV_per_atom": 59, "magnetic_order": "antiferromagnetic"}, "notes_on_the_results": {"notes": ["With 2% less and more volume (steps of 0.02 in ln V), and the shape and atoms relaxed, in the same magnetic order, the pressure changes by +0.53 and −0.47 GPa, which is a bulk modulus of 25.0 GPa. Each 1% of volume changes a by 0.15% and c by 0.70%.", "The integral of the spin density's size, which is 0.14 μB per atom, changes by +1.49% when squeezed and by −1.67% when stretched, so d ln m/d ln V is −0.79.", "The remaining notes are on the crystal's structure and ground state.", "Only some starts reach its moments, and DFT often gives such a metal moments that the real one lacks, so this one's may not be real.", "In its magnetic order, a distortion strains the crystal by up to 0.2%, which is averaged out in the structure that is given."]}, "run_times": {"this_property": ["r²SCAN+rVV10 relaxation in a fixed cell, 7 runs (8 atoms, 384 k-points, spin-polarised): from 41 s (2 steps) to 1.8 min (4 steps) on 16 vCPUs (AMD EPYC), summing to 8.9 min."]}}